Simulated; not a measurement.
{"formula": "YWN3", "space_group": "C2/c", "property": "elastic stiffness", "method": {"name": "r²SCAN, from the stresses under strains of about 1% with the atoms relaxed, at 0 K", "program": "dft", "known_error": "In our tests of r²SCAN on semiconductors and insulators without moments, the bulk modulus was typically 6% from the measured one (167 crystals), and the shear modulus 4%, mostly too high (57)."}, "notes": ["The constants are the independent ones, in Voigt's notation, with x along a and y in the plane of a and b.", "The first three moduli are a polycrystal's, as Hill's means of Reuss's and Voigt's bounds, and they give the sound speeds and the Debye temperature. The hydrostatic bulk modulus is a single crystal's, in the limit of zero pressure. The minimum conductivity is Cahill's estimate of what vibrations alone would carry in the same solid fully disordered, at high temperature, and isn't the crystal's.", "An elastically stable crystal can still have unstable vibrations.", "The values leave out spin–orbit coupling.", "The remaining notes are on the crystal's structure and ground state.", "The gap in r²SCAN is typically 20 to 30% too narrow, by our tests."], "caution": "Some of these results are doubtful; see the notes after them.", "values": {"bulk_modulus_GPa": 72.3, "shear_modulus_GPa": 47.5, "young_modulus_GPa": 117, "poisson_ratio": 0.23, "elastically_stable": true, "elastic_constants_GPa": {"C11": 117, "C12": 42.7, "C13": 67.3, "C22": 94.0, "C23": 44.5, "C33": 263, "C44": 42.3, "C55": 50.4, "C66": 58.0, "C15": 28.0, "C25": 24.5, "C35": 31.5, "C46": 2.4}, "density_g_per_cm3": 6.9, "hydrostatic_bulk_modulus_GPa": 57.6, "bulk_modulus_bounds_GPa": [57.6, 87.0], "shear_modulus_bounds_GPa": [43.7, 51.4], "universal_anisotropy_index": 1.4, "bulk_over_shear_modulus": 1.52, "young_moduli_along_x_y_z_GPa": [84.6, 72.7, 216], "linear_compressibilities_along_x_y_z_per_TPa": [6.34, 9.33, 1.69], "longitudinal_sound_speed_km_per_s": 4.44, "transverse_sound_speed_km_per_s": 2.63, "mean_sound_speed_km_per_s": 2.91, "debye_temperature_K": 350, "minimum_lattice_thermal_conductivity_W_per_m_K": 0.88}, "structure": {"cell": {"a": 10.995, "b": 9.486, "c": 6.237, "beta": 111.23}, "sites": [["Y", "4e", 0, 0.0893, 0.25], ["Y", "4e", 0, 0.7059, 0.25], ["W", "8f", 0.209, 0.4093, 0.2321], ["N", "8f", 0.1112, 0.1097, 0.6535], ["N", "8f", 0.1329, 0.2418, 0.154], ["N", "8f", 0.143, 0.501, 0.4436]], "relaxed_in": "r²SCAN", "starting_structure": "a calculated one from the Materials Project"}, "ground_state": {"method": "r²SCAN", "program": "dft", "energy_above_hull_meV_per_atom": 0, "magnetic_order": "none"}, "notes_on_the_results": {"notes": ["The crystal is so anisotropic that its polycrystal's bulk modulus, and what follows from that, is only a rough guide."]}, "run_times": {"this_property": ["r²SCAN relaxation in a fixed cell for the elastic constants, 9 runs (20 atoms, 60 k-points): from 12 s (2 steps) to 63 s (7 steps) on 16 vCPUs, summing to 6.4 min."]}}